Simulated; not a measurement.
{"formula": "Nb2MoTe6", "space_group": "C2/m", "property": "electric field gradients and quadrupole couplings", "method": {"name": "r²SCAN+rVV10", "program": "dft", "known_error": "In our tests on 74 crystals, 83 quadrupole couplings of various elements lay typically 10% from the measured ones, and within 25% four times in five, though small ones can be far off."}, "notes": ["The gradients are for atoms at rest. Vzz is the tensor's principal value of largest size. A coupling is the size of eQVzz/h, for the isotope's tabulated quadrupole moment Q (Stone, IAEA, INDC(NDS)-0833, 2021). A site's number counts its element's sites in the structure's order.", "Spin–orbit coupling is left out, which can move the gradients at and beside Te. In our tests it moved some heavy elements' by next to nothing, and Bi's in Bi₂Se₃ by over half."], "caution": "Some of these results are doubtful; see the notes after them.", "structure": {"cell": {"a": 17.654, "b": 3.636, "c": 8.128, "beta": 111.76}, "sites": [["Nb", "4i", 0.3572, 0, 0.7248], ["Mo", "2a", 0, 0, 0], ["Te", "4i", 0.167, 0, 0.0491], ["Te", "4i", 0.1779, 0, 0.5618], ["Te", "4i", 0.489, 0, 0.252]], "relaxed_in": "r²SCAN+rVV10", "starting_structure": "a calculated one from the Alexandria database"}, "values": {"sites": {"Nb": {"Vzz_1e21_V_per_m2": -6.79, "asymmetry": 0.44, "Vzz_axis": "at 33° to its shortest bond (to Te)", "isotope": "93Nb", "quadrupole_coupling_size_MHz": 52.5, "highest_NQR_line_MHz": 8.61}, "Mo": {"Vzz_1e21_V_per_m2": -9.41, "asymmetry": 0.52, "isotope": "95Mo", "quadrupole_coupling_size_MHz": 5.0, "highest_NQR_line_MHz": 1.43}, "Te1": {"Vzz_1e21_V_per_m2": 23.0, "asymmetry": 0.82}, "Te2": {"Vzz_1e21_V_per_m2": 11.1, "asymmetry": 0.67}, "Te3": {"Vzz_1e21_V_per_m2": -27.4, "asymmetry": 0.13}}}, "ground_state": {"method": "r²SCAN+rVV10", "program": "dft", "energy_above_hull_meV_per_atom": 33, "magnetic_order": "none"}, "notes_on_the_results": {"notes": ["By Löwdin's projections, Nb's d orbitals hold 4.33 electrons, and dxy + dx²−y² − (dxz + dyz)/2 − dz² is −0.24, with z along the axis of Vzz. These counts move charge from anions to cations, so they compare only between sites with like neighbours, and to about 0.03 electron. A positive imbalance makes Vzz more positive, but uneven p orbitals, which aren't counted, often outweigh it.", "At Mo, Te1, Te2 and Te3, a coarser mesh of k-points may change the gradient by up to a quarter, or by 0.04 × 10²¹ V/m² where it is small.", "Where the asymmetry is near 1, Vzz's sign and axis say little."]}, "run_times": {"this_property": ["r²SCAN+rVV10 single point with electric field gradients, 2 runs (9 atoms): 27 s (864 k-points) and 39 s (1,728 k-points) on 16 vCPUs (AMD EPYC).", "r²SCAN+rVV10 single point (9 atoms, 405 k-points): 19 s on 16 vCPUs (AMD EPYC).", "Together these used 23 vCPU-minutes."]}}